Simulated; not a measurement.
{"series": "Ions by the loss of Cl from M(NtBu)Cl, in the gas", "what_changes": "the central atom, M", "about": "These values are gathered from the members' own records, and the series may have further members that aren't given here. A pair of members is compared in the methods that have both. The methods disagree on it if two put it in opposite orders, each by more than any stated margin, and it's otherwise too close to tell if one is within that margin. Signs are counted likewise. A percentage is null where the mean size is within the margin. Agreement between methods doesn't show that they're right.", "quantities": [{"quantity": "the threshold at 0 K of dissociative attachment, with the electron on what is lost, in eV", "methods_and_checks": ["A threshold is the least energy that an electron has to bring for the parts at rest, with no barrier or resonance calculated, and a negative one means that the step gives out energy. Single points in PySCF, in a triple-zeta basis with diffuse functions (quadruple zeta for CCSD(T)), on ωB97X-D3(BJ) structures, with a shared spin–orbit shift and, unless the value is vertical, zero-point energy. A member may never have been made. Each ion has the lowest form that any start reached. Other isomers weren't searched for, and may lie lower. Thresholds of attachment aren't checked against measurements."], "members": [{"member": "e⁻ + Nb(NtBu)Cl → Nb(NtBu) + Cl⁻", "ωB97M-V": 1.21, "PBE0-D3(BJ)": 1.12, "r²SCAN-D4": 1.16, "B2GP-PLYP-D3(BJ)": 1.3, "CCSD(T)": 1.22}, {"member": "e⁻ + Ta(NtBu)Cl → Ta(NtBu) + Cl⁻", "note": "In ωB97M-V, Ta(NtBu)Cl is a mixture of spins (⟨S²⟩ is 0.54, against 0.00 for a pure singlet), and no energy is corrected for that.", "ωB97M-V": 0.94, "PBE0-D3(BJ)": 1.09, "r²SCAN-D4": 1.25, "B2GP-PLYP-D3(BJ)": 1.0, "CCSD(T)": 0.9}, {"member": "e⁻ + Mo(NtBu)Cl → Mo(NtBu) + Cl⁻", "note": "The methods disagree on the spin of Mo(NtBu): the quintet is lower in PBE0-D3(BJ) and r²SCAN-D4, by up to 0.35 eV. The relaxed Mo(NtBu) is taken as the triplet in every method. In the reference determinant of CCSD(T), Mo(NtBu) is a mixture of spins (⟨S²⟩ is 2.23, against 2.00 for a pure triplet), which makes CCSD(T) and B2GP-PLYP-D3(BJ) less sure.", "ωB97M-V": 1.42, "PBE0-D3(BJ)": 1.75, "r²SCAN-D4": 1.89, "B2GP-PLYP-D3(BJ)": 1.55, "CCSD(T)": 1.43}], "agreement": {"margin": 0.05, "all methods": {"on_each_member's_sign": {"agree": 3, "disagree": 0}, "on_each_pair's_order": {"agree": 2, "disagree": 1}}, "PBE0-D3(BJ) against ωB97M-V": {"on_each_member's_sign": {"agree": 3, "disagree": 0}, "on_each_pair's_order": {"agree": 2, "disagree": 0, "too_close_to_tell": 1}, "mean_difference": 0.13, "mean_absolute_difference_as_percent_of_the_mean_size": 16.0, "mean_absolute_difference_in_changes_between_members_as_percent_of_their_mean_size": 87.5}, "r²SCAN-D4 against ωB97M-V": {"on_each_member's_sign": {"agree": 3, "disagree": 0}, "on_each_pair's_order": {"agree": 2, "disagree": 1}, "mean_difference": 0.243, "mean_absolute_difference_as_percent_of_the_mean_size": 23.2, "mean_absolute_difference_in_changes_between_members_as_percent_of_their_mean_size": 108.3}, "B2GP-PLYP-D3(BJ) against ωB97M-V": {"on_each_member's_sign": {"agree": 3, "disagree": 0}, "on_each_pair's_order": {"agree": 3, "disagree": 0}, "mean_difference": 0.0933, "mean_absolute_difference_as_percent_of_the_mean_size": 7.8, "mean_absolute_difference_in_changes_between_members_as_percent_of_their_mean_size": 14.6}, "CCSD(T) against ωB97M-V": {"on_each_member's_sign": {"agree": 3, "disagree": 0}, "on_each_pair's_order": {"agree": 3, "disagree": 0}, "mean_difference": -0.00667, "mean_absolute_difference_as_percent_of_the_mean_size": 1.7, "mean_absolute_difference_in_changes_between_members_as_percent_of_their_mean_size": 10.4}}}, {"quantity": "the threshold at 0 K of dissociative ionisation, in eV", "methods_and_checks": ["A threshold is the least energy that an electron has to bring for the parts at rest, with no barrier or resonance calculated, and a negative one means that the step gives out energy. Single points in PySCF, in a triple-zeta basis with diffuse functions (quadruple zeta for CCSD(T)), on ωB97X-D3(BJ) structures, with a shared spin–orbit shift and, unless the value is vertical, zero-point energy. A member may never have been made. Each ion has the lowest form that any start reached. Other isomers weren't searched for, and may lie lower. The check that follows covers only the members that are marked as within it. On 16 measured thresholds of dissociative ionisation (of halomethanes, three hydrides and three carbonyls), ωB97M-V is off by a mean of 0.25 eV (2.1%), which passes the limit of 3% that was set beforehand, as do its trends."], "members": [{"member": "e⁻ + Nb(NtBu)Cl → Nb(NtBu)⁺ + Cl + 2 e⁻", "ωB97M-V": 11.06, "PBE0-D3(BJ)": 11.12, "r²SCAN-D4": 11.2, "B2GP-PLYP-D3(BJ)": 11.2, "CCSD(T)": 11.22}, {"member": "e⁻ + Ta(NtBu)Cl → Ta(NtBu)⁺ + Cl + 2 e⁻", "note": "The methods disagree on the spin of Ta(NtBu)⁺: the triplet is lower in PBE0-D3(BJ) and r²SCAN-D4, by up to 0.06 eV. The relaxed Ta(NtBu)⁺ is taken as the singlet in every method. In ωB97M-V, Ta(NtBu)Cl is a mixture of spins (⟨S²⟩ is 0.54, against 0.00 for a pure singlet), and no energy is corrected for that. Its own record has more doubts.", "ωB97M-V": 11.41, "PBE0-D3(BJ)": 11.36, "r²SCAN-D4": 11.46, "B2GP-PLYP-D3(BJ)": 11.29, "CCSD(T)": 11.39}, {"member": "e⁻ + Mo(NtBu)Cl → Mo(NtBu)⁺ + Cl + 2 e⁻", "note": "In the reference determinant of B2GP-PLYP-D3(BJ), Mo(NtBu)⁺ is a mixture of spins (⟨S²⟩ is 4.16, against 3.75 for a pure quartet), which makes B2GP-PLYP-D3(BJ) less sure.", "ωB97M-V": 10.99, "PBE0-D3(BJ)": 10.92, "r²SCAN-D4": 10.98, "B2GP-PLYP-D3(BJ)": 11.06, "CCSD(T)": 10.99}], "agreement": {"margin": 0.05, "all methods": {"on_each_member's_sign": {"agree": 3, "disagree": 0}, "on_each_pair's_order": {"agree": 3, "disagree": 0}}, "PBE0-D3(BJ) against ωB97M-V": {"on_each_member's_sign": {"agree": 3, "disagree": 0}, "on_each_pair's_order": {"agree": 3, "disagree": 0}, "mean_difference": -0.02, "mean_absolute_difference_as_percent_of_the_mean_size": 0.5, "mean_absolute_difference_in_changes_between_members_as_percent_of_their_mean_size": 31.0}, "r²SCAN-D4 against ωB97M-V": {"on_each_member's_sign": {"agree": 3, "disagree": 0}, "on_each_pair's_order": {"agree": 3, "disagree": 0}, "mean_difference": 0.06, "mean_absolute_difference_as_percent_of_the_mean_size": 0.6, "mean_absolute_difference_in_changes_between_members_as_percent_of_their_mean_size": 35.7}, "B2GP-PLYP-D3(BJ) against ωB97M-V": {"on_each_member's_sign": {"agree": 3, "disagree": 0}, "on_each_pair's_order": {"agree": 3, "disagree": 0}, "mean_difference": 0.03, "mean_absolute_difference_as_percent_of_the_mean_size": 1.0, "mean_absolute_difference_in_changes_between_members_as_percent_of_their_mean_size": 61.9}, "CCSD(T) against ωB97M-V": {"on_each_member's_sign": {"agree": 3, "disagree": 0}, "on_each_pair's_order": {"agree": 3, "disagree": 0}, "mean_difference": 0.0467, "mean_absolute_difference_as_percent_of_the_mean_size": 0.5, "mean_absolute_difference_in_changes_between_members_as_percent_of_their_mean_size": 42.9}}}, {"quantity": "the threshold at 0 K of dissociative attachment, with the electron on what remains, in eV", "methods_and_checks": ["A threshold is the least energy that an electron has to bring for the parts at rest, with no barrier or resonance calculated, and a negative one means that the step gives out energy. Single points in PySCF, in a triple-zeta basis with diffuse functions (quadruple zeta for CCSD(T)), on ωB97X-D3(BJ) structures, with a shared spin–orbit shift and, unless the value is vertical, zero-point energy. A member may never have been made. Each ion has the lowest form that any start reached. Other isomers weren't searched for, and may lie lower. Thresholds of attachment aren't checked against measurements."], "members": [{"member": "e⁻ + Nb(NtBu)Cl → Nb(NtBu)⁻ + Cl", "note": "In the reference determinant of CCSD(T), Nb(NtBu)⁻ is a mixture of spins (⟨S²⟩ is 2.29, against 2.00 for a pure triplet), which makes CCSD(T) and B2GP-PLYP-D3(BJ) less sure.", "ωB97M-V": 3.87, "PBE0-D3(BJ)": 3.93, "r²SCAN-D4": 4.04, "B2GP-PLYP-D3(BJ)": 4.04, "CCSD(T)": 3.69}, {"member": "e⁻ + Ta(NtBu)Cl → Ta(NtBu)⁻ + Cl", "note": "In ωB97M-V, Ta(NtBu)Cl is a mixture of spins (⟨S²⟩ is 0.54, against 0.00 for a pure singlet), and no energy is corrected for that. In the reference determinant of CCSD(T), Ta(NtBu)⁻ is a mixture of spins (⟨S²⟩ is 2.20, against 2.00 for a pure triplet), which makes CCSD(T) and B2GP-PLYP-D3(BJ) less sure.", "ωB97M-V": 4.12, "PBE0-D3(BJ)": 4.07, "r²SCAN-D4": 4.2, "B2GP-PLYP-D3(BJ)": 4.29, "CCSD(T)": 3.93}, {"member": "e⁻ + Mo(NtBu)Cl → Mo(NtBu)⁻ + Cl", "note": "In the reference determinant of B2GP-PLYP-D3(BJ), Mo(NtBu)⁻ is a mixture of spins (⟨S²⟩ is 4.26, against 3.75 for a pure quartet), which makes B2GP-PLYP-D3(BJ) less sure.", "ωB97M-V": 4.21, "PBE0-D3(BJ)": 4.41, "r²SCAN-D4": 4.44, "B2GP-PLYP-D3(BJ)": 4.43, "CCSD(T)": 4.18}], "agreement": {"margin": 0.05, "all methods": {"on_each_member's_sign": {"agree": 3, "disagree": 0}, "on_each_pair's_order": {"agree": 3, "disagree": 0}}, "PBE0-D3(BJ) against ωB97M-V": {"on_each_member's_sign": {"agree": 3, "disagree": 0}, "on_each_pair's_order": {"agree": 3, "disagree": 0}, "mean_difference": 0.07, "mean_absolute_difference_as_percent_of_the_mean_size": 2.5, "mean_absolute_difference_in_changes_between_members_as_percent_of_their_mean_size": 73.5}, "r²SCAN-D4 against ωB97M-V": {"on_each_member's_sign": {"agree": 3, "disagree": 0}, "on_each_pair's_order": {"agree": 3, "disagree": 0}, "mean_difference": 0.16, "mean_absolute_difference_as_percent_of_the_mean_size": 3.9, "mean_absolute_difference_in_changes_between_members_as_percent_of_their_mean_size": 44.1}, "B2GP-PLYP-D3(BJ) against ωB97M-V": {"on_each_member's_sign": {"agree": 3, "disagree": 0}, "on_each_pair's_order": {"agree": 3, "disagree": 0}, "mean_difference": 0.187, "mean_absolute_difference_as_percent_of_the_mean_size": 4.6, "mean_absolute_difference_in_changes_between_members_as_percent_of_their_mean_size": 14.7}, "CCSD(T) against ωB97M-V": {"on_each_member's_sign": {"agree": 3, "disagree": 0}, "on_each_pair's_order": {"agree": 3, "disagree": 0}, "mean_difference": -0.133, "mean_absolute_difference_as_percent_of_the_mean_size": 3.3, "mean_absolute_difference_in_changes_between_members_as_percent_of_their_mean_size": 47.1}}}]}